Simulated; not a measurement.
{"formula": "Ba2ZnSb2", "space_group": "Ibam", "property": "point defect", "of": {"defect": "interstitial Ba"}, "method": {"name": "HSE06 supercell at one k-point, with the atoms held where r²SCAN+rVV10 left them after a search in PBEsol, and corrected for its size", "program": "VASP 6.6.1, with our DFT code for the band gap and the permittivities, and pydefect 0.10.1 for the correction", "known_error": "This sort of defect wasn't checked systematically, but donors' levels deeper than 0.1 eV were 0.3 eV from measured ones on average, and anion vacancies' 0.5 eV."}, "notes": ["Charges from +2 to 0 were calculated, in a supercell of 50 atoms whose images lie 13.1 Å apart. There, at one mean-value k-point, away from Γ, VASP relaxed seven defect structures with PBEsol, and then, with r²SCAN+rVV10, the best at each charge that the defect held. A relaxation stops, often at its first step in the second functional, once it is predicted to gain under 4 meV more in the first or 8 meV in the second, and that gain is counted. One that runs out of steps may have up to 50 meV left. The size correction (after Kumagai and Oba) uses a static permittivity of 16 to 23 by axis.", "Only its likeliest places were calculated, so a lower one may have been missed. Only the nearest neighbours are listed, so longer bonds may be left out.", "The remaining notes are on the crystal's structure and ground state.", "Without spin–orbit coupling, a narrow gap in r²SCAN+rVV10 of a compound of Sb, Te, Hg or Tl can be too wide as well as too narrow.", "With spin–orbit coupling a gap in r²SCAN+rVV10 is usually too narrow, so it needn't be nearer the real one than the gap without."], "caution": "Some of these results are doubtful; see the notes after them.", "structure": {"cell": {"a": 7.197, "b": 14.161, "c": 6.966}, "sites": [["Ba", "8j", 0.2038, 0.3632, 0], ["Zn", "4a", 0, 0, 0.25], ["Sb", "8j", 0.2054, 0.1104, 0]], "relaxed_in": "r²SCAN+rVV10", "starting_structure": "a measured one from the Crystallography Open Database"}, "values": {"host_band_gap_eV": 0.8, "stable_charges": [2, 1, 0], "further_charges_may_be_stable": true, "transition_levels": [{"charges": "+2/+1", "above_valence_band_eV": null, "below_conduction_band_eV": null}, {"charges": "+1/0", "above_valence_band_eV": null, "below_conduction_band_eV": null}]}, "ground_state": {"method": "r²SCAN+rVV10", "program": "our DFT code", "energy_above_hull_meV_per_atom": 0, "magnetic_order": "none"}, "notes_on_the_results": {"notes": ["VASP then ran HSE06 on three of the defect's structures and on the perfect cell, with the atoms held. Those are the states that were stable in r²SCAN or might become so, and the hybrid hasn't tested any other charge. The valence-band top is the perfect cell's highest level, moved by r²SCAN's step from its k-point to the true top, and the gap of 0.8 eV is HSE06's by our DFT code. These values leave out spin–orbit coupling, which narrows the ground state's gap by 0.20 eV.", "A carrier that is widely spread in r²SCAN isn't shown to be localised in the hybrid. In so small a cell its exchange with itself and the size correction then make its level too deep, so that isn't settled.", "As the Fermi level rises through the gap, the defect's charge goes from +2 to +1, then 0. (+2/+1) isn't settled, and came out 0.66 eV above the valence-band top and 0.14 eV below the conduction-band bottom. (+1/0) isn't settled: at a charge of 0, a further electron may well be held like the one before it, but this method can't show by how much. It isn't known whether the defect can turn negative.", "Counting from the valence-band top, the study from r²SCAN+rVV10's energies, in the same gap, has (+2/+1) shallow, about 0.1 eV from the conduction-band bottom by a hydrogen-like model; (+1/0) shallow, about 0.025 eV from the conduction-band bottom by a hydrogen-like model. Not all of that study's levels are settled.", "At a charge of +2, it has 4 Sb at 3.24 Å, 4 Ba at 3.42 Å and 2 Zn at 3.59 Å. At a charge of +1, with one unpaired electron, it has 4 Sb at 3.24 Å, 4 Ba at 3.38 Å and 2 Zn at 3.60 Å.", "These further numbers aren't settled. By HSE06's own states, at +2, +1 and 0, (+1/0) lies 0.10 eV inside the conduction band. The energy of so spread an electron depends on the cell. At its one k-point, the perfect crystal's lowest empty level lies 0.42 eV above the conduction-band bottom, and the electron gains up to 0.07 eV by exchange with itself."]}, "run_times": {"this_property": ["Our DFT code, r²SCAN single point, 2 runs (10 atoms): 12 s (32 k-points) and 15 s (128 k-points) on 4 vCPUs (AMD EPYC).", "Our DFT code, r²SCAN single point with band energies (10 atoms, 72 k-points, bands at 80 k-points): 10 s on 16 vCPUs (AMD EPYC).", "Our DFT code, r²SCAN single point with band energies, 2 runs (10 atoms): 9 s (48 k-points, bands at 4 k-points) and 18 s (72 k-points, bands at 22 k-points) on 4 vCPUs.", "Our DFT code, HSE06 single point with band energies (10 atoms, 48 k-points, bands at 2 k-points): 3.6 min on 16 vCPUs (AMD EPYC).", "Our DFT code, r²SCAN DFPT Γ-point phonons, permittivity and Born charges with their ground state (10 atoms, 128 k-points, further k-points of its own for the field's response): 8.3 min on 4 vCPUs (Intel Xeon 6975P-C).", "pydefect, finite-size charge corrections, 8 runs: 2 to 4 s each on 4 vCPUs, summing to 21 s.", "Its runs, timed or not, include those on the perfect crystal, and the semilocal search for the defect's structures."]}}